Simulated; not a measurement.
{"formula": "BaZnF6", "space_group": "R-3m", "property": "magnetic ground state among collinear orders", "method": {"name": "r²SCAN", "program": "dft", "known_error": "On insulators without a U in our tests, it told rightly whether a magnet has a net moment or is an antiferromagnet in 124 of 135, missed measured ordered moments by 0.4 μB on average, and gave an order to 9 of 22 that really have none. Its competing phases and elements may have used any of our builds. Put on one zero, their energies agreed within 0.13 meV per atom in nine of ten, but about one magnetic run in fifty ended in another state."}, "notes": ["The moments are spins alone, and a site's is that within a sphere whose radius is about 0.4 of its atom's shortest bond."], "caution": "Some of these results are doubtful; see the notes after them.", "structure": {"cell": {"a": 7.42, "c": 7.068}, "sites": [["Ba", "3a", 0, 0, 0], ["Zn", "3b", 0, 0, 0.5], ["F", "18h", 0.1158, 0.8842, 0.661]], "relaxed_in": "r²SCAN", "starting_structure": "a calculated one from the Alexandria database"}, "values": {"magnetic_order": "antiferromagnetic", "kind_of_order_is_decided_in_this_method": true, "net_moment_μB_per_formula_unit": 0.0, "site_moments_μB": {"Zn": [0.44, -0.44], "F": [0.24, -0.24]}, "list_of_orders": [{"order": "the ground state's order (spins opposed in half of the Zn–Zn pairs at 4.89 Å)", "energy_meV_per_magnetic_atom": -2.7}, {"order": "spins opposed in 1/3 of the Zn–Zn pairs at 4.89 Å", "energy_meV_per_magnetic_atom": -1.8}, {"order": "parallel spins", "energy_meV_per_magnetic_atom": 0}, {"order": "spins opposed in 2/3 of the Zn–Zn pairs at 4.89 Å", "energy_meV_per_magnetic_atom": 0.2}, {"order": "spins opposed in all of the Zn–Zn pairs at 4.89 Å", "energy_meV_per_magnetic_atom": 6.3}]}, "ground_state": {"method": "r²SCAN", "program": "dft", "energy_above_hull_meV_per_atom": 75}, "notes_on_the_results": {"notes": ["By their coarse meshes of k-points, the list's energies can be several meV off.", "Spins are opposed in half of the Zn–Zn pairs at 4.89 Å and in all at 6.37 Å. The spins form (001) layers 2.4 Å apart, two up and two down.", "This is the lowest state found from seven collinear starts. The list's distances and energies, per Zn, are from rougher runs with fewer k-points, on the structure relaxed from parallel spins. With the full k-points, and relaxed only where that promised a gain, this state lies 2.6 meV per Zn below parallel spins. Relaxing this order promised next to no gain, so its structure is the one to which the parallel start relaxed. The list leaves out further states, from +3.2 up.", "In r²SCAN, a gap as narrow as this crystal's is often half the real one, or less."]}}